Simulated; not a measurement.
{"formula": "Y3Ge5", "space_group": "Fdd2", "property": "Bader charges", "method": {"name": "r²SCAN, with Bader's analysis of the density", "program": "our DFT code", "known_error": "In our tests on over 100 crystals, our DFT code's and VASP's mean charges of an element differed by 0.01 e in the median, and by about 0.3 e at most, in perchlorates, where our DFT code's match a calculation with all the electrons."}, "notes": ["Sites are numbered by element in the order of the structure's list, and are given only where an element's atoms differ by 0.05 e or more.", "A Bader charge is not an oxidation state: in a salt it's usually smaller, and in an alloy it also counts how the atoms share the space.", "Our own script averages the atoms' charges, and gives any maximum of the density on a bond between two like atoms of a non-metal or metalloid to those atoms.", "Electrons between the atoms, as in an electride, count as an atom's unless the density has a maximum there."], "caution": "The crystal's structure or ground state is in some doubt; see the notes after the results.", "structure": {"cell": {"a": 5.77, "b": 17.347, "c": 13.751}, "sites": [["Y", "8a", 0, 0, 0], ["Y", "16b", 0.0112, 0.1675, 0.5075], ["Ge", "8a", 0, 0, 0.444], ["Ge", "16b", -0.0025, 0.1627, 0.0864], ["Ge", "16b", 0.0569, 0.1845, 0.9057]], "relaxed_in": "r²SCAN", "starting_structure": "a calculated one from the Materials Project"}, "values": {"mean_charges_e": {"Y": 1.63, "Ge": -0.98}, "charges_of_unlike_sites_e": {"Ge1": -0.98, "Ge2": -1.06, "Ge3": -0.89}, "mean_basin_volumes_Å3": {"Y": 16.2, "Ge": 24.7}}, "ground_state": {"method": "r²SCAN", "program": "our DFT code", "energy_above_hull_meV_per_atom": 0, "magnetic_order": "none"}, "notes_on_the_results": {"notes": ["The remaining notes are on the crystal's structure and ground state.", "Learned potentials relaxed some other structures of this formula and put them higher, and DFT didn't calculate them, so one may still be lower."]}, "run_times": {"this_property": ["Our DFT code, r²SCAN single point with Bader charges (16 atoms, 324 k-points): 38 s on 16 vCPUs (Intel Xeon)."]}}